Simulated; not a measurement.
{"formula": "Li6MgBr2Cl6", "space_group": "Fm-3m", "property": "Bader charges", "method": {"name": "r²SCAN, with Bader's analysis of the density", "program": "our DFT code", "known_error": "In our tests on over 100 crystals, our DFT code's and VASP's mean charges of an element differed by 0.01 e in the median, and by about 0.3 e at most, in perchlorates, where our DFT code's match a calculation with all the electrons."}, "notes": ["A Bader charge is not an oxidation state: in a salt it's usually smaller, and in an alloy it also counts how the atoms share the space.", "Our own script averages the atoms' charges, and gives any maximum of the density on a bond between two like atoms of a non-metal or metalloid to those atoms.", "The remaining notes are on the crystal's structure and ground state.", "The gap of a halide in r²SCAN is typically 25 to 35% too narrow, by our tests."], "values": {"mean_charges_e": {"Li": 0.91, "Mg": 1.74, "Br": -0.9, "Cl": -0.9}, "mean_basin_volumes_Å3": {"Li": 3.8, "Mg": 5.4, "Br": 35.1, "Cl": 31.6}}, "structure": {"cell": {"a": 10.496}, "sites": [["Li", "24d", 0, 0.25, 0.25], ["Mg", "4a", 0, 0, 0], ["Br", "8c", 0.25, 0.25, 0.25], ["Cl", "24e", 0.2387, 0, 0]], "relaxed_in": "r²SCAN", "starting_structure": "a calculated one, made by putting other elements into a structure from the Materials Project or the Crystallography Open Database and relaxing it with the learned potential PET-OMat"}, "ground_state": {"method": "r²SCAN", "program": "our DFT code", "energy_above_hull_meV_per_atom": 12, "magnetic_order": "none"}, "run_times": {"this_property": ["Our DFT code, r²SCAN single point with Bader charges (15 atoms, 5×5×5 k-mesh): 11 s on 4 vCPUs (Intel Xeon)."]}}